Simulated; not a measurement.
{"what": "The least recoil energy that knocks Si off a surface, as in sputtering and in the ion step of plasma atomic layer etching", "surface": "bare NiSi(010), in the setting Pnma, whose b is the shortest axis", "kick": "It's given to the Si atom, along the outward normal.", "series": "Other records change the material, its ending, the modifier, its coverage, the kicked atoms or the angle.", "method": "Born–Oppenheimer molecular dynamics in plane-wave PAW DFT, with r²SCAN in VASP, a cutoff of 400 eV and no dipole correction. It has a shifted 2×2 mesh, Gaussian smearing of 0.2 eV, whose free energy it follows, and the PAW files Ni and Si.", "search": "The kicked atoms are given one common velocity, and the rest start still, at 0 K. Velocity Verlet moves them on VASP's forces, with no thermostat and a time step that keeps each move under about 0.1 Å. As bonds stretch, the electrons are solved again from spin-polarised starts, and a lower state is taken. A trial near the threshold then goes back to about where that state became the lower. The energy that it still gains is added to the outward motion of the kicked atoms and their ligands. A trial ends once the leading atom has turned back, or has come clear, with whatever it carries, by 2.5 Å more than the covalent radii's sum and at least 4 Å, or by 0.8 Å less once it's over the whole slab and pulled by under 0.2 eV/Å. One that does neither in 1.6 ps or 700 steps, or that nears the slab's next image, counts as not leaving. One that is clear counts as leaving if it has energy to spare. That is its kinetic energy along the normal, less the binding that remains and the numerical drift of the total energy, of which a hot molecule, or one with atoms that weren't kicked, is charged only its rise's share. The binding comes from the slab and the fragment calculated apart, each neutral and as it stands. Kicks are tried until one that takes it off and one that doesn't lie within 6%. That assumes that a stronger kick never does less, which can fail where the atom runs into others or can take them with it. Where that seemed likely, a weaker kick was tried too.", "limits": "This is one site and one direction, and counts only the first flight. What leaves is taken to be neutral, and the electrons stay in their lowest state that was found. Their total spin is free to change, which a real flight may be too quick for, and would then cost more. There are no vibrations, which would spread the threshold, and no spin–orbit coupling, which would lower it for a heavy open-shell atom. It isn't the ion energy at which sputtering begins, since an ion passes on only part of its energy, and that has to be turned outwards.", "check_against_measurements": "Three thresholds in r²SCAN were checked against electron-beam damage. A threshold's largest part is the energy to free an atom, which was checked by 24 elements' cohesive energies, without zero-point or spin–orbit terms. In r²SCAN those are a mean of 0.36 eV (6%) off, and the differences between elements 0.51 eV (25%), of which 94% have the right sign. The three thresholds meet the marks that were set beforehand, and those differences miss theirs, of 20%. Neither check has a surface of this sort, so it's unchecked.", "slab": "Ni₄₀Si₄₀, over 113 Å². The slab was cut from the bulk crystal, with 5 atomic layers. The lowest 2 are held at the bulk's places. This five-layer slab takes a (1×2) distortion of up to 0.5 Å, which is calculated and not a measured one, and an adsorbate can change it. A search found a rearranged form of the unmodified surface that r²SCAN+rVV10 puts 0.12 eV a cell lower, which wasn't used. Its lattice is r²SCAN+rVV10's, from our DFT code. Its free atoms were relaxed in r²SCAN in VASP, to a largest force of 0.03 eV/Å.", "threshold_in_r²SCAN": {"eV": 7.02, "between_eV": [6.832, 7.208], "found": "as the middle of those two kicks, to within 2.7%", "the_Si_leaves_just_above_it_as": "Si", "ratio_to_the_frozen_removal_energy": 1.14, "note": "After a kick of 6.832 eV, Si turns back, with any bonds to the slab stretched far or broken. It then still has 0.7 eV of sideways motion, and wasn't followed further, so it might bounce off, and a kick under this threshold remove it in the end."}, "the_kicked_atoms": {"about": "In r²SCAN, before the kick. Bonds are judged by distance, up to 1.25 times the covalent radii's sum, but none is counted between a compound's cations, and only one for an H on a non-metal. Bader's charges scatter by about 0.1 e between like atoms.", "kicked_mass_Da": 28.1, "depth_of_the_Si_under_the_highest_atom_Å": 0.01, "bonds_to_the_rest_Å": {"Si–Ni": [2.22, 2.36, 2.37, 2.38], "Si–Si": [2.46]}, "Bader_charges_e": {"the_kicked_Si": 0.3, "mean_of_the_atoms_that_hold_it": {"Ni": -0.44, "Si": 0.5}}}, "frozen_removal_energy": {"about": "The energy to take the kicked atoms far away with every atom frozen, theirs and the slab's, as single points on the r²SCAN structure. The slab and the free atoms are each neutral, and each the lowest that a few starting spins led to. The other methods start from r²SCAN's electronic states, and only rVV10 has long-range dispersion. Nothing relaxes, so it's more than a desorption energy.", "eV": {"r²SCAN": 6.17, "r²SCAN+rVV10": 6.41, "PBEsol": 6.63, "RPBE": 5.37}, "the_methods": "agree that it costs energy", "spread_eV": 1.26, "spread_%_of_r²SCAN's": 20.4, "moments_in_r²SCAN_μB": {"free Si": 2, "the slab that is left": 0.0}}, "trials_in_r²SCAN": [{"kick_eV": 6.832, "outcome": "the Si turned back, while still moving fast sideways", "after_fs": 164, "steps_calculated": 62, "highest_rise_Å": 3.9, "gained_by_changes_of_spin_state_eV": 0.02, "drift_of_the_total_energy_%_of_the_kick": 0.4}, {"kick_eV": 7.208, "outcome": "Si leaves", "after_fs": 163, "steps_calculated": 71, "highest_rise_Å": 4.84, "kinetic_energy_along_the_normal_eV": 0.15, "binding_that_remains_eV": 0.13, "spare_eV": 0.01, "gained_by_changes_of_spin_state_eV": 0.03, "drift_of_the_total_energy_%_of_the_kick": 0.3}, {"kick_eV": 8.932, "outcome": "Si leaves", "after_fs": 88, "steps_calculated": 54, "highest_rise_Å": 4.72, "kinetic_energy_along_the_normal_eV": 2.28, "binding_that_remains_eV": 0.02, "spare_eV": 2.2, "gained_by_changes_of_spin_state_eV": 0.02, "drift_of_the_total_energy_%_of_the_kick": 0.7}], "the_slowest_flight_that_left": {"about": "In r²SCAN, after the kick of 7.208 eV. The rise, the kinetic energy and the pull are along the normal, for the centre of mass of the kicked atoms with any ligands that hung on them, less any that have broken away. Their moment is that within the PAW spheres, which hold only part of it.", "columns": ["fs", "rise_Å", "kinetic_energy_eV", "the_cell's_potential_energy_eV", "pull_back_eV_per_Å", "moment_μB"], "rows": [[7.75, 0.54, 6.72, 0.49, 1.58, 0.0], [15.96, 1.07, 5.65, 1.5, 2.32, 0.0], [23.47, 1.52, 4.54, 2.52, 2.64, 0.0], [33.77, 2.05, 3.18, 3.68, 2.42, 0.18], [45.98, 2.56, 2.09, 4.55, 1.78, 0.39], [60.39, 3.05, 1.36, 5.12, 1.26, 0.5], [77.07, 3.51, 0.86, 5.47, 0.94, 0.54], [102.76, 4.04, 0.46, 5.81, 0.57, 0.54], [135.76, 4.53, 0.23, 6.05, 0.32, 0.56]], "hardest_pull_eV_per_Å": 2.67, "at_a_rise_of_Å": 1.7, "as_Si_comes_clear": {"angle_from_the_normal_deg": 62, "kinetic_energy_of_its_sideways_motion_eV": 0.56, "kinetic_energy_of_the_slab_eV": 0.33, "largest_move_of_an_atom_of_the_slab_Å": 0.61}}, "least_energy_of_a_particle_that_could_give_the_kick": {"about": "By the kinematics of one elastic head-on collision, from the r²SCAN threshold. They hold only for one direct hit from behind the atom, as by an electron that has crossed a thin foil, and aren't thresholds for a plasma's ions.", "an_ion_eV": {"He": 16.1, "Ne": 7.21, "Ar": 7.24, "Kr": 9.33, "Xe": 12.1}, "an_electron_keV": 83.1}, "tests_of_the_method": {"The frozen removal energy in r²SCAN on a shifted 3×3 mesh": {"eV": 6.2, "difference_eV": 0.03, "difference_%": 0.6}}, "structure": {"about": "In Å, with atoms counted from 0.", "cell": [[10.179, 0.0, 0.0], [0.0, 11.095, 0.0], [0.0, 0.0, 20.6]], "symbols": ["Ni", "Ni", "Ni", "Ni", "Ni", "Ni", "Ni", "Ni", "Si", "Si", "Si", "Si", "Si", "Si", "Si", "Si", "Ni", "Ni", "Ni", "Ni", "Ni", "Ni", "Ni", "Ni", "Si", "Si", "Si", "Si", "Si", "Si", "Si", "Si", "Ni", "Ni", "Ni", "Ni", "Ni", "Ni", "Ni", "Ni", "Si", "Si", "Si", "Si", "Si", "Si", "Si", "Si", "Ni", "Ni", "Ni", "Ni", "Ni", "Ni", "Ni", "Ni", "Si", "Si", "Si", "Si", "Si", "Si", "Si", "Si", "Ni", "Ni", "Ni", "Ni", "Ni", "Ni", "Ni", "Ni", "Si", "Si", "Si", "Si", "Si", "Si", "Si", "Si"], "positions": [[2.504, 4.502, 2.0], [2.504, 10.049, 2.0], [7.593, 4.502, 2.0], [7.593, 10.049, 2.0], [5.048, 3.819, 2.0], [5.048, 9.367, 2.0], [10.138, 3.819, 2.0], [10.138, 9.367, 2.0], [1.636, 2.305, 2.0], [1.636, 7.853, 2.0], [6.726, 2.305, 2.0], [6.726, 7.853, 2.0], [4.181, 0.468, 2.0], [4.181, 6.016, 2.0], [9.271, 0.468, 2.0], [9.271, 6.016, 2.0], [0.041, 1.728, 3.674], [0.041, 7.276, 3.674], [5.131, 1.728, 3.674], [5.131, 7.276, 3.674], [2.586, 1.046, 3.674], [2.586, 6.593, 3.674], [7.676, 1.046, 3.674], [7.676, 6.593, 3.674], [0.908, 5.079, 3.674], [0.908, 10.626, 3.674], [5.998, 5.079, 3.674], [5.998, 10.626, 3.674], [3.453, 3.242, 3.674], [3.453, 8.79, 3.674], [8.543, 3.242, 3.674], [8.543, 8.79, 3.674], [2.476, 4.4, 5.366], [2.483, 10.138, 5.38], [7.565, 4.4, 5.366], [7.573, 10.137, 5.38], [5.029, 3.727, 5.382], [5.017, 9.462, 5.362], [10.119, 3.728, 5.381], [10.106, 9.462, 5.362], [1.62, 2.203, 5.431], [1.636, 8.007, 5.211], [6.709, 2.203, 5.431], [6.726, 8.006, 5.212], [4.163, 0.568, 5.43], [4.181, 5.86, 5.215], [9.253, 0.568, 5.43], [9.27, 5.86, 5.215], [10.171, 1.669, 7.26], [0.044, 7.255, 6.663], [5.082, 1.669, 7.261], [5.134, 7.255, 6.663], [2.538, 1.095, 7.261], [2.587, 6.611, 6.665], [7.628, 1.095, 7.26], [7.677, 6.611, 6.665], [0.89, 5.15, 6.938], [0.929, 10.546, 7.183], [5.979, 5.15, 6.939], [6.017, 10.545, 7.183], [3.481, 3.321, 7.189], [3.433, 8.715, 6.937], [8.57, 3.32, 7.188], [8.522, 8.715, 6.936], [2.465, 4.947, 8.566], [2.419, 9.685, 8.623], [7.555, 4.946, 8.565], [7.508, 9.684, 8.623], [4.971, 4.183, 8.631], [5.005, 8.918, 8.564], [10.06, 4.183, 8.631], [10.095, 8.919, 8.563], [1.585, 2.761, 8.646], [1.73, 7.455, 8.623], [6.674, 2.761, 8.645], [6.82, 7.454, 8.623], [4.128, 0.008, 8.652], [4.278, 6.412, 8.623], [9.217, 0.008, 8.651], [9.368, 6.411, 8.622]], "held_atoms": [0, 1, 2, 3, 4, 5, 6, 7, 8, 9, 10, 11, 12, 13, 14, 15, 16, 17, 18, 19, 20, 21, 22, 23, 24, 25, 26, 27, 28, 29, 30, 31], "kicked_atoms": [72], "direction_of_the_kick": [0, 0, 1], "moves_of_over_0.2_Å_by_the_end_of_the_trial_at_7.208_eV": {"Ni 48": [0.07, -0.11, -0.22], "Ni 49": [0.01, -0.13, 0.18], "Ni 52": [0.03, -0.16, -0.22], "Si 56": [0.1, -0.2, 0.2], "Si 60": [-0.5, -0.15, 0.32], "Si 62": [0.32, 0.03, 0.24], "Ni 64": [-0.01, 0.42, 0.33], "Ni 68": [-0.17, -0.11, -0.2], "Ni 70": [0.22, 0.13, 0.37], "Si 72": [-0.44, 2.33, 4.84], "Si 74": [-0.02, 0.14, -0.32], "Si 79": [0.07, -0.02, 0.22]}}, "run_times": ["r²SCAN relaxation in VASP (80 atoms): 1,479 s on 32 vCPUs (Intel Xeon).", "single point in VASP (r²SCAN), 6 runs (79 to 80 atoms): 190 to 788 s each on 32 vCPUs (AMD EPYC, Intel Xeon).", "single points of a free atom or molecule in VASP, in several spin states (r²SCAN) (1 atoms): 33 s on 16 vCPUs (AMD EPYC).", "a leg of a r²SCAN trajectory in VASP, 14 runs (80 atoms): 3,037 to 5,806 s each on 32 vCPUs (AMD EPYC, Intel Xeon).", "single points in VASP (r²SCAN, r²SCAN+rVV10, PBEsol, RPBE), 2 runs (79 to 80 atoms): 389 to 555 s each on 32 vCPUs (AMD EPYC).", "single points of a free atom or molecule in VASP, in several spin states (r²SCAN, r²SCAN+rVV10, PBEsol, RPBE) (1 atoms): 51 s on 16 vCPUs (AMD EPYC).", "r²SCAN single point in VASP, with Bader's charges by critic2 (80 atoms): 223 s on 32 vCPUs (Intel Xeon)."]}